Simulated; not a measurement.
{"formula": "Nb10Si7", "space_group": "P-31m", "property": "surface energy and work function", "of": {"face": "(0 0 0 1)", "terminations": ["Nb2Si, with 3 Si at 1.32 Å beneath it as cut", "3 Si, with 3 Nb at 0.10 Å beneath it as cut"]}, "method": {"name": "r²SCAN on a slab", "program": "dft", "known_error": "In our r²SCAN tests, work functions were 0.2 eV too low on average and up to 0.7 (37 faces of 16 crystals), and five elements' mean surface energies within 21% of measurement; compounds' are untested."}, "notes": ["The surface stress is rough: in our test on one face of a metal, it went from 0.8 to 1.9 N/m with the mesh and the thickness.", "The cut breaks 29.4 Nb–Si (2.46 to 2.91 Å) and 27.4 Nb–Nb (2.66 to 3.47 Å) bonds per nm², for the two new faces together.", "The slab's two sides differ, so its energy and stress are their means, and any pair of numbers is in the order of the terminations.", "The slab is bare and stoichiometric. A learned potential (PET-OMat) chose its cut and starting positions, from which r²SCAN relaxed it, with its middle held. A reconstruction may have been missed, and no other thickness was tried."], "structure": {"cell": {"a": 7.682, "c": 5.315}, "sites": [["Nb", "2c", "1/3", "2/3", 0], ["Nb", "2d", "1/3", "2/3", 0.5], ["Nb", "6k", 0.2616, 0, 0.2664], ["Si", "1a", 0, 0, 0], ["Si", "6k", 0.3929, 0, 0.7518]], "relaxed_in": "r²SCAN", "starting_structure": "a guess, made by putting other elements into another crystal's structure, and relaxing or resizing it with learned potentials", "slab": {"atoms": 34, "thickness_A": 10.6, "surface_cell": {"a": 7.68, "b": 7.68, "gamma": 120.0}}}, "values": {"mean_surface_energy_J_per_m2": 2.23, "work_function_eV": [3.64, 4.45], "mean_tensile_surface_stress_averaged_over_directions_N_per_m": 3.2, "outer_atoms_move_out_from_slab_middle_A": [{"Nb": -0.1, "Si": 0.12}, {"Si": -0.06}]}, "ground_state": {"method": "r²SCAN", "program": "dft", "energy_above_hull_meV_per_atom": 47, "magnetic_order": "none"}, "notes_on_the_results": {"notes": ["Another cut of this face gives 2.22 J/m².", "Another cut of this face gives 2.17 J/m²."]}, "run_times": {"this_property": ["The learned potential PET-OMat, first guess at the structure, which DFT may not use (17 atoms): 7 s on 4 vCPUs (Intel Xeon).", "The learned potential PET-OMat, screening and relaxations of candidate slabs, 3 runs (at most 112 atoms): from 80 s (1 face) to 3.0 min (13 faces) on 16 vCPUs, summing to 6.0 min.", "r²SCAN relaxation in a fixed cell, 5 runs (cell with vacuum): from 23 s (34 atoms, 25 k-points, 6 steps) to 55 s (68 atoms, 15 k-points, 7 steps) on 16 vCPUs, summing to 3.3 min.", "r²SCAN single point, 9 runs: from 15 s (34 atoms, 64 k-points, cell with vacuum) to 71 s (34 atoms, 520 k-points) on 16 vCPUs, summing to 6.2 min.", "Together these used 4.1 vCPU-hours.", "These runs were for 5 cuts of its faces together."]}}